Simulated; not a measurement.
{"formula": "CePt", "space_group": "Cmcm", "property": "relaxed structure and ground state", "method": {"name": "r²SCAN+rVV10", "program": "dft", "spin_orbit_shift_from": {"band gap": "r²SCAN+rVV10+SOC", "formation energy": "r²SCAN+rVV10+SOC"}, "in_general": "The crystal is relaxed with density functional theory in a plane-wave PAW code, using r²SCAN+rVV10, with spin. That is r²SCAN, a meta-GGA functional, with the nonlocal rVV10 term for dispersion forces. DFT starts from a learned potential's guess (PET-MAD or PET-OMat) where that lies near the starting structure, and from the starting structure too where the guess goes far. A few collinear magnetic orders are tried wherever a moment survives, and the relaxation keeps the starting symmetry unless such an order lowers it. All this is at 0 K, for perfectly ordered crystals, without zero-point energy, spin–orbit coupling or a Hubbard U."}, "notes": ["r²SCAN leaves the 4f electron of trivalent Ce at the Fermi level, which can make an insulator a metal. A partly filled 4f shell has several states in r²SCAN, and a calculation can end in one that is up to 0.1 eV per atom above the lowest."], "caution": "Some of these results are doubtful; see the notes after them.", "values": {"volume_Å3_per_atom": 23.64, "density_g_per_cm3": 11.77, "formation_energy_eV_per_atom": -1.142, "cohesive_energy_eV_per_atom": 6.38, "band_gap_eV": 0.0, "formation_energy_with_spin_orbit_eV_per_atom": -1.112, "band_gap_with_spin_orbit_eV": 0.0, "magnetic_order": "ferromagnetic", "net_spin_moment_μB_per_formula_unit": 1.03, "largest_atomic_spin_moment_μB": 0.9}, "structure": {"cell": {"a": 3.867, "b": 11.111, "c": 4.401}, "sites": [["Ce", "4c", 0, 0.1369, 0.25], ["Pt", "4c", 0, 0.4077, 0.25]], "relaxed_in": "r²SCAN+rVV10", "starting_structure": "a measured one from the Crystallography Open Database", "before_relaxation": {"space_group": "Cmcm", "cell": {"a": 3.884, "b": 10.845, "c": 4.516}, "sites": [["Ce", "4c", 0, 0.1362, 0.25], ["Pt", "4c", 0, 0.414, 0.25]]}}, "measured": ["Measured at an unlisted temperature: a = 3.884 Å, b = 10.845 Å and c = 4.516 Å (Blanco et al., Journal of Magnetism and Magnetic Materials 108, 51, 1992; COD 1539783). The relaxed volume is 0.6% smaller. In the measured cell, the relaxed fractional coordinates put every atom within 0.07 Å of its measured place."], "notes_on_the_results": {"notes": ["Relaxed CePt: space group Cmcm, 4 atoms in the primitive cell, 23.64 Å³ per atom, 11.77 g/cm³", "Neighbours: Ce has 7 Pt (4 at 2.97, 1 at 3.01 and 2 at 3.20 Å) and 8 Ce (2 at 3.76, 4 at 3.86 and 2 at 3.87 Å). Pt has 7 Ce (4 at 2.97, 1 at 3.01 and 2 at 3.20 Å) and 2 Pt at 3.01 Å.", "Formation energy: −1.142 eV per atom, from fcc Ce (space group Fm-3m) and fcc Pt (space group Fm-3m).", "Cohesive energy: 6.38 eV per atom, from free atoms. The elements' own are Ce 4.35, Pt 6.12. The calculated values leave out spin–orbit coupling, which lowers the cohesive energy of this crystal by 0.30 eV per atom, to 6.08. That estimate combines the change in its formation energy with those in the elements' own cohesive energies.", "Magnetism: undecided, since the lowest states are too close to rank with confidence. One has opposed spins and no net moment, and the results here are for another, which is ferromagnetic, with a net moment of 1.03 μB per formula unit (μ₀M = 0.253 T). The moments within atomic spheres, whose radii are about 0.4 of each atom's shortest bond and so grow with it, are Ce 0.90 μB.", "This is the lowest state found from 11 collinear starts. On the structure relaxed from parallel spins, rougher runs with fewer k-points give the states these energies in meV per Ce, by the share of Ce–Ce pairs that are opposed: parallel, 0; half at 3.71 Å and 1/3 at 3.88 Å, +3.9; none at 3.71 Å and 2/3 at 3.88 Å, +5.2; all at 3.71 Å and none at 3.88 Å, +5.5. With each relaxed and with the full k-points, the best other state of short period lies 4.1 meV per Ce higher. An order that turns over less often, as with two layers up and two down, or unevenly, as with one spin in four, lies closer to parallel spins, at +2.8 meV per Ce with the full k-points, but isn't counted as the best other state. The list leaves out further states, from +7.0 up.", "Band gap (r²SCAN+rVV10): none, so it is a metal. The density of states at the Fermi level, averaged over about 0.1 eV, is 1.99 per eV per atom. Its spin polarisation is 57%, in favour of the majority spin.", "In r²SCAN+rVV10 it is a metal with spin–orbit coupling and without it. The coupling raises the density of states at the Fermi level by 0.04 per eV per atom, to 2.03.", "Spin moments in μB with the coupling (and without it, on the same k-mesh), started from the ground state's own along c: Ce 0.85 (0.90), net 0.96 (1.03) per formula unit. Orbital moments aren't counted, and trivalent Ce's opposes its spin and is usually larger, so a small change in its spin doesn't show that the coupling matters little.", "In r²SCAN+rVV10 the coupling raises the formation energy by 0.030 eV per atom, to −1.112."]}, "run_times": {"this_calculation": ["r²SCAN+rVV10 single point, 7 runs: from 15 s (4 atoms, 320 k-points, light settings) to 69 s (4 atoms, 320 k-points, spin-polarised, light settings) on 4 vCPUs, summing to 5.1 min.", "r²SCAN+rVV10 single point, 8 runs (spin-polarised): from 15 s (8 atoms, 160 k-points, light settings) to 11 min (16 atoms, 640 k-points) on 16 vCPUs, summing to 18 min.", "r²SCAN+rVV10 relaxation, 4 runs (spin-polarised): from 61 s (4 atoms, 400 k-points, 7 steps) to 7.3 min (4 atoms, 2,560 k-points, 9 steps) on 16 vCPUs (AMD EPYC), summing to 18 min.", "r²SCAN+rVV10 relaxation (16 atoms, 120 k-points, spin-polarised, 8 steps): 36 min on 32 vCPUs (Intel Xeon).", "r²SCAN+rVV10 relaxation, with its SCF unconverged (16 atoms, 120 k-points, spin-polarised): 3.1 min on 16 vCPUs (AMD EPYC).", "r²SCAN+rVV10 single point with band energies (4 atoms, 2,560 k-points, bands at 358 k-points, spin-polarised): 2.3 min on 16 vCPUs (Intel Xeon).", "r²SCAN+rVV10 single point with density of states (4 atoms, 1,755 k-points, spin-polarised): 45 s on 16 vCPUs (AMD EPYC).", "r²SCAN+rVV10+SOC single point with density of states (4 atoms, 1,755 k-points): 3.5 min on 16 vCPUs (AMD EPYC).", "Together these used 32 vCPU-hours."]}}